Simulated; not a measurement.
{"formula": "Sr7Al13", "space_group": "P-3m1", "property": "optical response and colour of a metal", "method": {"name": "r²SCAN", "program": "dft", "known_error": "In our tests on 21 metals, its reflectance near 633 nm missed the measured one by 4 percentage points in the median, but by 19 to 28 in copper, TiN and AuAl₂, and in an earlier test by 38 in VN."}, "notes": ["The spectrum is that of independent particles, without local fields or spin–orbit coupling. The free electrons' damping isn't calculated, but taken as 0.1 eV. The transitions between bands are smeared by 0.1 eV, and their lifetimes, which would smooth peaks and dips, are left out.", "A reflectance is a flat surface's at normal incidence, and the colour is that of its mirror reflection in daylight. They and ε are means over polarisations. The film is free-standing and has that mean ε, and the sunlight is AM1.5G. The sphere is far smaller than the wavelength, and a value for a range is a mean over photon energy. The dip is the lowest clear local minimum from 390 to 750 nm, and its place is only rough.", "The lowest plasmon is taken as the first energy at which ε₁ rises through zero with an ε₂ under 2, or under 5 if that zero is sharp. The strongest peak of energy loss can lie far higher. Over 8 eV ε₁ often grazes zero, so the plasmon can be many eV wide, and another zero could have counted. Its energy hasn't been tested against measurement."], "values": {"unscreened_plasma_energy_of_free_electrons_eV": 3.31, "least_unscreened_plasma_energy_over_polarisations_eV": 1.9, "polarisation_of_plasmon_and_onset": "across c", "lowest_plasmon_eV": 12.1, "interband_onset_eV": null, "reflectance_percent": {"450 nm": 58, "550 nm": 56, "633 nm": 54, "650 nm": 55}, "permittivity_at_633_nm": {"ε1": -1.3, "ε2": 18}, "dip_in_reflectance": {"wavelength_nm": 610, "reflectance_percent": 53}, "interband_ε2": {"0.5 eV": 68, "0.75 eV": 45, "1 eV": 35, "1.25 eV": 30, "1.5 eV": 26, "2 eV": 18, "3 eV": 12, "5 eV": 4.5}, "plasmonic_quality_−ε1/ε2_at_633_nm": 0.07, "colour_CIELAB": {"L*": 80, "a*": -3, "b*": -2, "C*": 3}, "sunlight_absorbed_by_an_opaque_piece_percent": 39, "daylight_through_a_10_nm_film_percent": 22, "width_of_hyperbolic_range_eV": 0.0, "absorption_of_a_small_sphere_in_water_um2_per_um3": {"400 to 700 nm": 16, "700 to 1350 nm": 5.4}, "mean_interband_ε2_from_800_to_2500_nm": 38}, "structure": {"cell": {"a": 5.851, "c": 16.667}, "sites": [["Sr", "1a", 0, 0, 0], ["Sr", "2c", 0, 0, 0.393], ["Sr", "2d", "1/3", "2/3", 0.1075], ["Sr", "2d", "1/3", "2/3", 0.3217], ["Al", "2d", "1/3", "2/3", 0.6468], ["Al", "2d", "1/3", "2/3", 0.908], ["Al", "3f", 0.5, 0, 0.5], ["Al", "6i", 0.1625, 0.8375, 0.784]], "relaxed_in": "r²SCAN", "starting_structure": "a guess, made by putting other elements into another crystal's structure, and relaxing or resizing it with learned potentials"}, "ground_state": {"method": "r²SCAN", "program": "dft", "energy_above_hull_meV_per_atom": 4, "magnetic_order": "none"}, "notes_on_the_results": {"notes": ["The free electrons' plasma energy is 3.31 eV (3.8 across c and 1.9 along c). The plasmon is given for light polarised across c, where the crystal conducts best. With the transitions between bands, the lowest plasmon lies at 12.10 eV, where that polarisation's ε₁ rises through zero and ε₂, with the free electrons' part, is 0.17.", "For light polarised across c, the ε₂ of the transitions between bands is already over 1 at 0.3 eV, the lowest energy that is looked at, so no onset is given. A clear window, in which it stays under 1 just above the plasmon, is looked for only where the plasmon lies under 5 eV.", "At 633 nm, by axis, ε is −2.1 + 16i across c and 0.46 + 22i along c.", "The absorption of a small sphere of it in water has no strong, clear peak between 0.5 and 5 eV, but rises to 97 μm² per μm³ by 5 eV. The sphere's plasmon needs ε₁ near −3.5 and a small ε₂.", "From 0.34 eV to 0.63 eV, ε₁ is negative for one polarisation and positive for another, and that is the widest of several such stretches. But to count as hyperbolic it has to be larger in size than ε₂ in both, and no such range is 0.05 eV wide. Within that stretch it comes nearest at 0.48 eV, where ε is −46 + 80i across c and 5.5 + 79i along c."]}, "run_times": {"this_property": ["r²SCAN single point with independent-particle optics (20 atoms, 144 k-points, 230 bands, k·p interpolation between the k-points): 47 s on 16 vCPUs (AMD EPYC)."]}}